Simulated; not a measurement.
{"subject": "Diffusion of H as an interstitial, at charge +1, along the Σ3 (112)[1-10] symmetric tilt boundary of Si (diamond)", "series": ["Interstitials diffusing along the Σ3 (112)[1-10] symmetric tilt boundary of Si (diamond), in which the moving element or its charge changes", "Diffusion of H as an interstitial, at charge +1, along grain boundaries of Si (diamond), in which the boundary changes"], "method": "Plane-wave PAW r²SCAN, at a cutoff of 510 eV, with no spin–orbit coupling, zero-point energy, tunnelling or entropy. The periodic cell has 224 sites and one defect, 10.2 Å from its images. Its size is fixed, as are the atoms at its second boundary, 15.9 Å away. The perfect crystal's cell has 216 sites, and meshes that are about as dense. A learned potential proposed the defect's forms and the hops between them, some of several atoms at once, within about 4.5 Å of the boundary. An optimiser of ours then relaxed on r²SCAN's forces the forms that might be lowest, and the forms and saddles of the lowest routes, aiming at 0.03 eV/Å, on 3 k-points and with a Gaussian smearing of 0.01 eV. Those runs had no spin. Hops in which atoms pass from site to site in a ring round the cell were left out. Each relaxed hop was traced from end to end, in steps that move no atom by more than about 0.7 Å, so a short one may have no points but its ends and its top. No frequencies were calculated. Each energy is a single point on 3 k-points, with a search for lower electronic states, extrapolated from a smearing of 0.01 eV. In the hybrids that search is the program's lighter one. The other methods are such single points on r²SCAN's deciding structures, on 3 k-points, scaled to their own volume of Si: HSE06 (480 eV, lengths × 0.999), DD-PBE0 (480 eV, lengths × 1.0024) and PBEsol (480 eV, lengths × 0.9978). Lengths, charges and moments are r²SCAN's. DD-PBE0 is a dielectric-dependent hybrid, whose share of exact exchange, 0.085, is one over r²SCAN's electronic permittivity of the host. The cell's charge is fixed, on a uniform background, with no correction for its images. Levels are means over the k-points, counted from the perfect crystal's valence edge. One with little share near the defect is the host's. The cell's charge bends the bands, and so shifts them by tenths of an eV or more. A route is a chain of hops that carries H on without end, at least partly along the named direction, and its migration barrier is its highest point over that defect's lowest form. Each migration barrier counts from the lowest state in its own cell, so where the boundary binds the mover it can have a higher one than the crystal and still carry more.", "known_errors": "In random cases with a gap, a second search, twice as hard and on another potential, changed the easiest direction's value by 0.14 eV on average (10% of the mean value), and by over 0.1 eV in 2 of 12, and the other direction's by 0.05 eV on average (3% of the mean value), and by over 0.1 eV in 1 of 10. In tests, mostly of metals' grain boundaries, a new search in a cell of about twice the area changed the easiest direction's value by 0.15 eV on average (8% of the mean value), and by over 0.1 eV in 7 of 12, and the other direction's by 0.13 eV on average (6% of the mean value), and by over 0.1 eV in 3 of 11. One ordered boundary or interface at 0 K isn't a real one, which is more disordered and has many routes.", "lab_check": "Too few measurements could be compared to pass or fail our migration barriers in semiconductors. The mean error of r²SCAN was 1.39 eV for 5 activation energies of guests in polycrystalline Si, two of them of one guest (51% of their size, with 4 of ours too low). A dopant's measured one includes the cost of forming the defect that carries it, which a migration barrier doesn't. Counted instead from the dopant on its site, as we did only afterwards, As's two values are 30 and 33% too low.", "clean_boundary": {"method": "r²SCAN", "crystal": "diamond", "sigma": 3, "disorientation_deg": 60.0, "energy_J_m2": 0.426, "excess_volume_A": 0.39, "work_of_separation_J_m2": 2.94, "roomiest_hole_radius_A": 3.09, "roomiest_hole_radius_in_the_bulk_A": 2.36, "repeat_in_coincidence_cells": 2, "found_by": "A search of 14,208 trials on interatomic potentials, ranked by the learned PET-MAD, varied the grains' slide, the boundary's number of atoms and its repeat, at the crystal's composition. r²SCAN relaxed the lowest candidates, and this is the lowest of those that ended soundly, or the simplest that ties with it.", "potential's_drop_across_each_grain_of_this_cell_V": 0.13}, "gap_of_the_perfect_crystal_eV": {"r²SCAN": 0.77, "HSE06": 1.14, "DD-PBE0": 0.99, "PBEsol": 0.47}, "in_the_perfect_crystal": [{"defect": "H as an interstitial", "searched": {"PET-MAD": {"starts": 51, "forms": 2, "paths": 15}, "r²SCAN": {"forms": 1, "paths": 1, "further_tops_looked_at": 2}}, "forms": [{"form": "A", "H": {"neighbours_A": {"Si": [1.58, 1.59]}, "next_atom_beyond_those_A": 3.04, "Voronoi_volume_A3": 18.4, "Bader_charge_e": -0.77}, "levels": {"r²SCAN": {"highest_filled": {"eV": -0.17, "share_near_the_defect": 0.02}, "lowest_empty": {"eV": 0.74, "share_near_the_defect": 0.39}}, "HSE06": {"highest_filled": {"eV": -0.17, "share_near_the_defect": 0.02}, "lowest_empty": {"eV": 1.13, "share_near_the_defect": 0.36}}}, "over_the_lowest_form_eV": {"r²SCAN": 0.0}}], "main_hops": [{"hop": 1, "between_forms": ["A", "A"], "atoms_that_move_A": [["H", 1.96]], "H_at_the_top": {"neighbours_A": {"Si": [1.57, 1.99, 1.99]}, "next_atom_beyond_those_A": 3.03, "Voronoi_volume_A3": 14.7, "Bader_charge_e": -0.7}, "levels": {"r²SCAN": {"highest_filled": {"eV": -0.17, "share_near_the_defect": 0.04}, "lowest_empty": {"eV": 0.72, "share_near_the_defect": 0.47}}, "HSE06": {"highest_filled": {"eV": -0.17, "share_near_the_defect": 0.04}, "lowest_empty": {"eV": 1.1, "share_near_the_defect": 0.45}}}, "top_over_its_two_ends_eV": {"r²SCAN": [0.48, 0.48]}, "top_over_the_lowest_form_eV": {"r²SCAN": 0.48}}], "lowest_route_in_any_direction": {"hops_in_a_repeat": 2, "repeat_A": 3.85, "highest_hop": 1, "migration_barrier_eV": {"r²SCAN": 0.48, "HSE06": 0.5, "DD-PBE0": 0.46, "PBEsol": 0.31}}}], "at_the_boundary": [{"defect": "H as an interstitial", "searched": {"PET-MAD": {"starts": 242, "forms": 120, "paths": 408}, "r²SCAN": {"forms": 44, "paths": 25, "further_tops_looked_at": 117}}, "forms": [{"form": "A", "H": {"height_A": 1.67, "neighbours_A": {"Si": [1.65, 1.65]}, "next_atom_beyond_those_A": 3.0, "Voronoi_volume_A3": 17.3}, "levels": {"r²SCAN": {"highest_filled": {"eV": -0.32, "share_near_the_defect": 0.01}, "lowest_empty": {"eV": 0.58, "share_near_the_defect": 0.59}}, "HSE06": {"highest_filled": {"eV": -0.31, "share_near_the_defect": 0.0}, "lowest_empty": {"eV": 1.0, "share_near_the_defect": 0.59}}}, "over_the_lowest_form_eV": {"r²SCAN": 0.0}}, {"form": "B", "H": {"height_A": 2.0, "neighbours_A": {"Si": [1.66, 1.66]}, "next_atom_beyond_those_A": 2.99, "Voronoi_volume_A3": 17.7}, "levels": {"r²SCAN": {"highest_filled": {"eV": -0.34, "share_near_the_defect": 0.01}, "lowest_empty": {"eV": 0.54, "share_near_the_defect": 0.62}}, "HSE06": {"highest_filled": {"eV": -0.34, "share_near_the_defect": 0.01}, "lowest_empty": {"eV": 0.95, "share_near_the_defect": 0.62}}}, "over_the_lowest_form_eV": {"r²SCAN": 0.02}}, {"form": "C", "H": {"height_A": 0.47, "neighbours_A": {"Si": [1.61, 1.62]}, "next_atom_beyond_those_A": 2.92, "Voronoi_volume_A3": 17.5}, "levels": {"r²SCAN": {"highest_filled": {"eV": -0.35, "share_near_the_defect": 0.01}, "lowest_empty": {"eV": 0.69, "share_near_the_defect": 0.49}}}, "over_the_lowest_form_eV": {"r²SCAN": 0.26}}, {"form": "D", "H": {"height_A": 0.47, "neighbours_A": {"Si": [1.61, 1.62]}, "next_atom_beyond_those_A": 2.91, "Voronoi_volume_A3": 17.5}, "levels": {"r²SCAN": {"highest_filled": {"eV": -0.35, "share_near_the_defect": 0.01}, "lowest_empty": {"eV": 0.69, "share_near_the_defect": 0.49}}}, "over_the_lowest_form_eV": {"r²SCAN": 0.27}}, {"form": "E", "H": {"height_A": 1.18, "neighbours_A": {"Si": [1.63, 1.64]}, "next_atom_beyond_those_A": 3.02, "Voronoi_volume_A3": 23.1}, "levels": {"r²SCAN": {"highest_filled": {"eV": -0.36, "share_near_the_defect": 0.01}, "lowest_empty": {"eV": 0.79, "share_near_the_defect": 0.43}}}, "over_the_lowest_form_eV": {"r²SCAN": 0.29}}, {"form": "F", "H": {"height_A": 0.4, "neighbours_A": {"Si": [1.6, 1.61]}, "next_atom_beyond_those_A": 2.87, "Voronoi_volume_A3": 17.5}, "levels": {"r²SCAN": {"highest_filled": {"eV": -0.35, "share_near_the_defect": 0.01}, "lowest_empty": {"eV": 0.71, "share_near_the_defect": 0.45}}}, "over_the_lowest_form_eV": {"r²SCAN": 0.31}}, {"form": "G", "H": {"height_A": 0.41, "neighbours_A": {"Si": [1.6, 1.61]}, "next_atom_beyond_those_A": 2.87, "Voronoi_volume_A3": 17.5}, "levels": {"r²SCAN": {"highest_filled": {"eV": -0.35, "share_near_the_defect": 0.01}, "lowest_empty": {"eV": 0.69, "share_near_the_defect": 0.46}}}, "over_the_lowest_form_eV": {"r²SCAN": 0.31}}, {"form": "H", "H": {"height_A": 1.68, "neighbours_A": {"Si": [1.61, 1.64]}, "next_atom_beyond_those_A": 2.82, "Voronoi_volume_A3": 22.1}, "levels": {"r²SCAN": {"highest_filled": {"eV": -0.33, "share_near_the_defect": 0.01}, "lowest_empty": {"eV": 0.73, "share_near_the_defect": 0.42}}}, "over_the_lowest_form_eV": {"r²SCAN": 0.31}}, {"form": "I", "H": {"height_A": 3.32, "neighbours_A": {"Si": [1.59, 1.62]}, "next_atom_beyond_those_A": 2.71, "Voronoi_volume_A3": 15.4}, "levels": {"r²SCAN": {"highest_filled": {"eV": -0.33, "share_near_the_defect": 0.01}, "lowest_empty": {"eV": 0.83, "share_near_the_defect": 0.38}}}, "over_the_lowest_form_eV": {"r²SCAN": 0.32}}, {"form": "J", "H": {"height_A": 3.97, "neighbours_A": {"Si": [1.6, 1.6]}, "next_atom_beyond_those_A": 2.71, "Voronoi_volume_A3": 15.6}, "levels": {"r²SCAN": {"highest_filled": {"eV": -0.33, "share_near_the_defect": 0.0}, "lowest_empty": {"eV": 0.93, "share_near_the_defect": 0.25}}}, "over_the_lowest_form_eV": {"r²SCAN": 0.37}}, {"form": "K", "H": {"height_A": 0.32, "neighbours_A": {"Si": [1.6, 1.61]}, "next_atom_beyond_those_A": 2.77, "Voronoi_volume_A3": 17.2}, "levels": {"r²SCAN": {"highest_filled": {"eV": -0.34, "share_near_the_defect": 0.01}, "lowest_empty": {"eV": 0.76, "share_near_the_defect": 0.5}}}, "over_the_lowest_form_eV": {"r²SCAN": 0.39}}, {"form": "L", "H": {"height_A": 0.72, "neighbours_A": {"Si": [1.59, 1.61]}, "next_atom_beyond_those_A": 2.9, "Voronoi_volume_A3": 18.3}, "levels": {"r²SCAN": {"highest_filled": {"eV": -0.36, "share_near_the_defect": 0.0}, "lowest_empty": {"eV": 0.96, "share_near_the_defect": 0.2}}}, "over_the_lowest_form_eV": {"r²SCAN": 0.5}}], "main_hops": [{"hop": 1, "between_forms": ["G", "F"], "atoms_that_move_A": [["H", 1.61]], "H_at_the_top": {"height_A": 0.34, "neighbours_A": {"Si": [1.57, 2.03, 2.03]}, "next_atom_beyond_those_A": 2.98, "Voronoi_volume_A3": 16.2}, "levels": {"r²SCAN": {"highest_filled": {"eV": -0.35, "share_near_the_defect": 0.02}, "lowest_empty": {"eV": 0.62, "share_near_the_defect": 0.58}}}, "top_over_its_two_ends_eV": {"r²SCAN": [0.45, 0.45]}, "top_over_the_lowest_form_eV": {"r²SCAN": 0.76}}, {"hop": 2, "between_forms": ["D", "F"], "atoms_that_move_A": [["H", 2.04]], "H_at_the_top": {"height_A": 0.72, "neighbours_A": {"Si": [1.58, 1.94, 2.05]}, "next_atom_beyond_those_A": 2.84, "Voronoi_volume_A3": 15.7}, "levels": {"r²SCAN": {"highest_filled": {"eV": -0.36, "share_near_the_defect": 0.02}, "lowest_empty": {"eV": 0.74, "share_near_the_defect": 0.54}}}, "top_over_its_two_ends_eV": {"r²SCAN": [0.53, 0.49]}, "top_over_the_lowest_form_eV": {"r²SCAN": 0.8}}, {"hop": 3, "between_forms": ["C", "G"], "atoms_that_move_A": [["H", 2.04]], "H_at_the_top": {"height_A": 0.73, "neighbours_A": {"Si": [1.58, 1.94, 2.05]}, "next_atom_beyond_those_A": 2.85, "Voronoi_volume_A3": 15.7}, "levels": {"r²SCAN": {"highest_filled": {"eV": -0.36, "share_near_the_defect": 0.02}, "lowest_empty": {"eV": 0.74, "share_near_the_defect": 0.54}}, "HSE06": {"highest_filled": {"eV": -0.35, "share_near_the_defect": 0.01}, "lowest_empty": {"eV": 1.11, "share_near_the_defect": 0.53}}}, "top_over_its_two_ends_eV": {"r²SCAN": [0.54, 0.49]}, "top_over_the_lowest_form_eV": {"r²SCAN": 0.8}}, {"hop": 4, "between_forms": ["C", "D"], "atoms_that_move_A": [["H", 2.12]], "H_at_the_top": {"height_A": 0.31, "neighbours_A": {"Si": [1.59, 1.95, 1.95]}, "next_atom_beyond_those_A": 2.93, "Voronoi_volume_A3": 14.5}, "levels": {"r²SCAN": {"highest_filled": {"eV": -0.35, "share_near_the_defect": 0.02}, "lowest_empty": {"eV": 0.69, "share_near_the_defect": 0.56}}, "HSE06": {"highest_filled": {"eV": -0.35, "share_near_the_defect": 0.02}, "lowest_empty": {"eV": 1.06, "share_near_the_defect": 0.55}}}, "top_over_its_two_ends_eV": {"r²SCAN": [0.56, 0.56]}, "top_over_the_lowest_form_eV": {"r²SCAN": 0.83}}, {"hop": 5, "between_forms": ["E", "H"], "atoms_that_move_A": [["H", 1.92]], "H_at_the_top": {"height_A": 0.99, "neighbours_A": {"Si": [1.61, 1.95, 2.16]}, "next_atom_beyond_those_A": 2.87, "Voronoi_volume_A3": 21.6}, "levels": {"r²SCAN": {"highest_filled": {"eV": -0.35, "share_near_the_defect": 0.01}, "lowest_empty": {"eV": 0.85, "share_near_the_defect": 0.5}}}, "top_over_its_two_ends_eV": {"r²SCAN": [0.58, 0.56]}, "top_over_the_lowest_form_eV": {"r²SCAN": 0.87}}, {"hop": 6, "between_forms": ["E", "K"], "atoms_that_move_A": [["H", 2.12]], "H_at_the_top": {"height_A": 0.9, "neighbours_A": {"Si": [1.59, 1.97, 1.98]}, "next_atom_beyond_those_A": 2.89, "Voronoi_volume_A3": 16.0}, "levels": {"r²SCAN": {"highest_filled": {"eV": -0.34, "share_near_the_defect": 0.01}, "lowest_empty": {"eV": 0.81, "share_near_the_defect": 0.58}}}, "top_over_its_two_ends_eV": {"r²SCAN": [0.58, 0.48]}, "top_over_the_lowest_form_eV": {"r²SCAN": 0.87}}, {"hop": 7, "between_forms": ["I", "J"], "atoms_that_move_A": [["H", 2.07]], "H_at_the_top": {"height_A": 3.11, "neighbours_A": {"Si": [1.57, 1.89, 2.0]}, "next_atom_beyond_those_A": 2.72, "Voronoi_volume_A3": 12.9}, "levels": {"r²SCAN": {"highest_filled": {"eV": -0.32, "share_near_the_defect": 0.01}, "lowest_empty": {"eV": 0.77, "share_near_the_defect": 0.47}}, "HSE06": {"highest_filled": {"eV": -0.32, "share_near_the_defect": 0.01}, "lowest_empty": {"eV": 1.15, "share_near_the_defect": 0.45}}}, "top_over_its_two_ends_eV": {"r²SCAN": [0.55, 0.5]}, "top_over_the_lowest_form_eV": {"r²SCAN": 0.87}}, {"hop": 8, "between_forms": ["G", "L"], "atoms_that_move_A": [["H", 2.27]], "H_at_the_top": {"height_A": 0.02, "neighbours_A": {"Si": [1.59, 1.86, 2.06]}, "next_atom_beyond_those_A": 2.94, "Voronoi_volume_A3": 15.1}, "levels": {"r²SCAN": {"highest_filled": {"eV": -0.36, "share_near_the_defect": 0.02}, "lowest_empty": {"eV": 0.67, "share_near_the_defect": 0.6}}, "HSE06": {"highest_filled": {"eV": -0.35, "share_near_the_defect": 0.01}, "lowest_empty": {"eV": 1.04, "share_near_the_defect": 0.6}}}, "top_over_its_two_ends_eV": {"r²SCAN": [0.59, 0.41]}, "top_over_the_lowest_form_eV": {"r²SCAN": 0.9}}], "lowest_route_along_[1-10]": {"hops_in_a_repeat": 4, "repeat_A": {"[1-10]": 7.7, "[11-1]": 0.0}, "highest_hop": 4, "migration_barrier_eV": {"r²SCAN": 0.83, "HSE06": 0.8, "DD-PBE0": 0.76, "PBEsol": 0.62}}, "lowest_route_along_[11-1]": {"hops_in_a_repeat": 11, "repeat_A": {"[1-10]": 3.85, "[11-1]": 9.43}, "highest_hop": 8, "migration_barrier_eV": {"r²SCAN": 0.9, "HSE06": 0.89, "DD-PBE0": 0.82, "PBEsol": 0.66}}}], "result": {"in the perfect crystal": {"migration_barrier_eV": {"r²SCAN": 0.48, "HSE06": 0.5, "DD-PBE0": 0.46, "PBEsol": 0.31}}, "along [1-10]": {"migration_barrier_eV": {"r²SCAN": 0.83, "HSE06": 0.8, "DD-PBE0": 0.76, "PBEsol": 0.62}}, "along [11-1]": {"migration_barrier_eV": {"r²SCAN": 0.9, "HSE06": 0.89, "DD-PBE0": 0.82, "PBEsol": 0.66}}, "easiest_direction_less_the_perfect_crystal_eV": {"r²SCAN": 0.35, "HSE06": 0.3, "DD-PBE0": 0.3, "PBEsol": 0.3}, "agreement": "The methods agree on the sign. In r²SCAN, HSE06, DD-PBE0 and PBEsol the migration barrier is higher along the boundary. They span 0.05 eV, or 14% of the largest. A charged cell gives no segregation energy, so this doesn't say whether the boundary carries more or less than the crystal. A barrier can be higher only because the defect is bound.", "log10_rates": {"about": "The common logarithm of (kT/h) exp(−E/kT), per second, with that migration barrier as E. The prefactor is assumed, and entropies and correlation are left out, so it may be off by a few powers of ten. It's for a defect that is already there.", "at_400_C": {"easiest direction": {"r²SCAN": 6.9, "HSE06": 7.2, "DD-PBE0": 7.5, "PBEsol": 8.5, "spread": 1.6}, "perfect crystal": {"r²SCAN": 9.6, "HSE06": 9.4, "DD-PBE0": 9.7, "PBEsol": 10.8, "spread": 1.4}}, "at_1000_C": {"easiest direction": {"r²SCAN": 10.1, "HSE06": 10.3, "DD-PBE0": 10.4, "PBEsol": 11.0, "spread": 0.9}, "perfect crystal": {"r²SCAN": 11.5, "HSE06": 11.4, "DD-PBE0": 11.6, "PBEsol": 12.2, "spread": 0.8}}}}, "structures": {"of": "H as an interstitial, at the boundary, relaxed in r²SCAN", "cell_A": [[11.549, 9.4297, 0.0], [-3.8497, 9.4297, 0.0], [0.0, 0.0, 31.8957]], "boundary_at_z_A": 15.95, "symbols": "Si Si Si Si Si Si Si Si Si Si Si Si Si Si Si Si Si Si Si Si Si Si Si Si Si Si Si Si Si Si Si Si Si Si Si Si Si Si Si Si Si Si Si Si Si Si Si Si Si Si Si Si Si Si Si Si Si Si Si Si Si Si Si Si Si Si Si Si Si Si Si Si Si Si Si Si Si Si Si Si Si Si Si Si Si Si Si Si Si Si Si Si Si Si Si Si Si Si Si Si Si Si Si Si Si Si Si Si Si Si Si Si Si Si Si Si Si Si Si Si Si Si Si Si Si Si Si Si Si Si Si Si Si Si Si Si Si Si Si Si Si Si Si Si Si Si Si Si Si Si Si Si Si Si Si Si Si Si Si Si Si Si Si Si Si Si Si Si Si Si Si Si Si Si Si Si Si Si Si Si Si Si Si Si Si Si Si Si Si Si Si Si Si Si Si Si Si Si Si Si Si Si Si Si Si Si Si Si Si Si Si Si Si Si Si Si Si Si Si Si Si Si Si Si H", "lowest_form_A": [[4.71, 0.81, 0.08], [1.07, 0.82, 0.08], [6.74, 2.03, 0.44], [2.89, 2.27, 0.5], [4.88, 6.32, 1.68], [8.6, 6.32, 1.68], [5.51, 8.61, 1.72], [7.97, 8.61, 1.73], [6.74, 3.99, 31.01], [2.89, 4.15, 31.02], [4.86, 5.39, 31.42], [8.62, 5.39, 31.42], [8.56, 10.24, 0.08], [4.92, 10.25, 0.08], [10.59, 11.46, 0.44], [6.74, 11.7, 0.5], [8.73, 15.75, 1.68], [12.44, 15.75, 1.68], [9.36, 18.04, 1.72], [11.82, 18.04, 1.73], [10.59, 13.42, 31.01], [6.74, 13.58, 31.02], [8.71, 14.82, 31.42], [12.47, 14.82, 31.42], [6.74, 2.99, 2.67], [2.89, 3.18, 2.69], [2.89, 5.58, 2.73], [6.74, 5.37, 2.77], [0.99, 2.33, 3.81], [4.79, 2.33, 3.82], [4.89, 9.41, 3.86], [8.58, 9.41, 3.88], [10.6, 8.64, 4.9], [2.89, 6.28, 4.97], [6.73, 6.22, 4.99], [6.72, 8.59, 5.08], [8.67, 3.12, 6.02], [4.81, 3.11, 6.04], [8.67, 5.47, 6.08], [4.8, 5.47, 6.1], [6.75, 2.34, 7.12], [2.88, 2.32, 7.13], [10.61, 9.41, 7.16], [6.72, 9.4, 7.28], [8.68, 8.61, 8.29], [8.67, 6.26, 8.3], [4.81, 6.25, 8.32], [4.79, 8.6, 8.38], [6.75, 3.13, 9.33], [2.87, 3.12, 9.33], [6.75, 5.5, 9.43], [2.88, 5.49, 9.44], [4.81, 2.31, 10.35], [0.96, 2.28, 10.4], [8.68, 9.4, 10.49], [4.81, 9.37, 10.65], [6.77, 6.3, 11.68], [2.85, 6.3, 11.68], [6.81, 8.66, 11.74], [10.52, 8.66, 11.77], [4.81, 3.19, 12.48], [8.67, 3.01, 12.58], [4.82, 5.51, 12.7], [8.66, 5.37, 12.72], [2.96, 2.44, 13.71], [6.66, 2.43, 13.7], [3.57, 0.16, 13.9], [6.04, 0.15, 13.9], [4.82, 5.42, 15.04], [8.67, 5.29, 15.06], [6.7, 4.04, 15.45], [2.92, 4.06, 15.45], [6.85, 8.62, 16.02], [10.47, 8.62, 16.02], [4.84, 7.36, 16.38], [8.66, 7.16, 16.44], [6.72, 3.15, 17.61], [2.9, 3.16, 17.61], [6.46, 0.81, 17.67], [3.16, 0.81, 17.68], [4.82, 6.4, 18.6], [8.67, 6.27, 18.64], [8.69, 3.88, 18.7], [4.82, 4.01, 18.72], [10.56, 7.1, 19.77], [6.76, 7.08, 19.77], [6.71, -0.02, 19.85], [2.92, 0.0, 19.88], [0.92, 0.8, 20.9], [8.66, 3.15, 20.94], [4.82, 3.2, 20.94], [4.83, 0.84, 20.99], [2.89, 6.3, 21.98], [6.74, 6.31, 21.99], [2.88, 3.95, 22.04], [6.75, 3.96, 22.06], [4.81, 7.08, 23.09], [8.67, 7.1, 23.09], [0.93, 0.02, 23.15], [4.83, 0.03, 23.2], [2.87, 0.82, 24.24], [2.88, 3.16, 24.26], [6.74, 3.18, 24.28], [6.75, 0.83, 24.34], [4.8, 6.3, 25.29], [8.68, 6.3, 25.29], [4.8, 3.93, 25.4], [8.67, 3.94, 25.41], [6.74, 7.11, 26.32], [10.59, 7.16, 26.37], [2.88, 0.02, 26.45], [6.74, 0.06, 26.6], [4.78, 3.13, 27.64], [8.69, 3.13, 27.65], [4.74, 0.76, 27.71], [1.04, 0.77, 27.73], [6.74, 6.23, 28.44], [2.89, 6.42, 28.55], [6.74, 3.91, 28.66], [2.89, 4.06, 28.68], [8.58, 6.99, 29.67], [4.89, 7.0, 29.67], [7.97, 9.28, 29.87], [5.5, 9.28, 29.88], [10.58, 12.42, 2.67], [6.74, 12.61, 2.69], [6.74, 15.01, 2.73], [10.59, 14.8, 2.77], [4.84, 11.76, 3.81], [8.64, 11.76, 3.82], [8.74, 18.84, 3.86], [12.43, 18.84, 3.88], [14.44, 18.06, 4.9], [6.74, 15.71, 4.97], [10.58, 15.65, 4.99], [10.57, 18.02, 5.08], [12.52, 12.55, 6.02], [8.66, 12.54, 6.04], [12.52, 14.9, 6.08], [8.65, 14.9, 6.1], [10.6, 11.77, 7.12], [6.73, 11.75, 7.13], [14.46, 18.84, 7.16], [10.57, 18.82, 7.28], [12.53, 18.04, 8.28], [12.52, 15.69, 8.3], [8.65, 15.68, 8.32], [8.64, 18.03, 8.39], [10.6, 12.56, 9.33], [6.72, 12.55, 9.33], [10.6, 14.93, 9.44], [6.73, 14.92, 9.44], [8.66, 11.74, 10.36], [4.81, 11.7, 10.4], [12.53, 18.83, 10.49], [8.65, 18.8, 10.65], [10.61, 15.73, 11.68], [6.7, 15.73, 11.68], [10.66, 18.1, 11.74], [14.37, 18.09, 11.76], [8.66, 12.62, 12.48], [12.5, 12.45, 12.59], [8.66, 14.94, 12.7], [12.51, 14.81, 12.73], [6.81, 11.86, 13.71], [10.51, 11.87, 13.72], [7.43, 9.57, 13.91], [9.89, 9.58, 13.92], [8.65, 14.85, 15.05], [12.5, 14.75, 15.07], [10.54, 13.47, 15.47], [6.78, 13.45, 15.46], [10.64, 18.02, 15.98], [14.37, 18.01, 15.98], [8.63, 16.8, 16.38], [12.5, 16.62, 16.47], [10.51, 12.54, 17.62], [6.81, 12.54, 17.62], [9.89, 10.24, 17.67], [7.43, 10.24, 17.68], [8.65, 15.86, 18.62], [12.5, 15.7, 18.66], [12.47, 13.31, 18.7], [8.66, 13.48, 18.73], [14.43, 16.49, 19.76], [10.59, 16.51, 19.79], [10.5, 9.45, 19.82], [6.82, 9.44, 19.84], [4.84, 10.22, 20.89], [12.5, 12.59, 20.94], [8.66, 12.63, 20.94], [8.67, 10.26, 21.04], [6.73, 15.74, 21.98], [10.58, 15.74, 22.0], [6.73, 13.38, 22.05], [10.58, 13.38, 22.06], [8.65, 16.52, 23.09], [12.52, 16.52, 23.08], [4.8, 9.44, 23.15], [8.68, 9.46, 23.24], [6.72, 10.25, 24.26], [6.73, 12.6, 24.27], [10.59, 12.61, 24.29], [10.6, 10.26, 24.36], [8.64, 15.73, 25.3], [12.53, 15.73, 25.29], [8.65, 13.36, 25.4], [12.52, 13.37, 25.4], [10.58, 16.54, 26.31], [14.44, 16.58, 26.36], [6.72, 9.46, 26.46], [10.59, 9.49, 26.62], [8.63, 12.56, 27.64], [12.54, 12.56, 27.64], [8.59, 10.19, 27.71], [4.88, 10.2, 27.73], [10.59, 15.66, 28.44], [6.74, 15.85, 28.55], [10.59, 13.34, 28.66], [6.74, 13.49, 28.68], [12.44, 16.42, 29.67], [8.74, 16.42, 29.67], [11.82, 18.71, 29.87], [9.36, 18.71, 29.87], [0.96, 10.28, 17.61]], "top_of_the_easiest_route_A": [[4.71, 0.81, 0.08], [1.07, 0.82, 0.08], [6.74, 2.03, 0.44], [2.89, 2.27, 0.5], [4.88, 6.32, 1.68], [8.6, 6.32, 1.68], [5.51, 8.61, 1.72], [7.97, 8.61, 1.73], [6.74, 3.99, 31.01], [2.89, 4.15, 31.02], [4.86, 5.39, 31.42], [8.62, 5.39, 31.42], [8.56, 10.24, 0.08], [4.92, 10.25, 0.08], [10.59, 11.46, 0.44], [6.74, 11.7, 0.5], [8.73, 15.75, 1.68], [12.44, 15.75, 1.68], [9.36, 18.04, 1.72], [11.82, 18.04, 1.73], [10.59, 13.42, 31.01], [6.74, 13.58, 31.02], [8.71, 14.82, 31.42], [12.47, 14.82, 31.42], [6.74, 2.99, 2.67], [2.89, 3.18, 2.69], [2.89, 5.58, 2.73], [6.74, 5.37, 2.77], [0.99, 2.33, 3.81], [4.79, 2.33, 3.82], [4.89, 9.41, 3.86], [8.58, 9.41, 3.88], [10.6, 8.63, 4.9], [2.89, 6.28, 4.97], [6.73, 6.22, 4.99], [6.72, 8.59, 5.08], [8.67, 3.12, 6.02], [4.81, 3.11, 6.04], [8.67, 5.47, 6.08], [4.8, 5.47, 6.1], [6.75, 2.34, 7.12], [2.88, 2.32, 7.13], [10.61, 9.41, 7.17], [6.72, 9.39, 7.28], [8.68, 8.61, 8.29], [8.67, 6.26, 8.3], [4.81, 6.25, 8.32], [4.79, 8.6, 8.38], [6.75, 3.12, 9.33], [2.87, 3.12, 9.34], [6.75, 5.49, 9.43], [2.88, 5.48, 9.44], [4.82, 2.3, 10.35], [0.96, 2.27, 10.4], [8.68, 9.4, 10.5], [4.8, 9.37, 10.65], [6.78, 6.3, 11.67], [2.84, 6.3, 11.68], [6.81, 8.67, 11.75], [10.52, 8.66, 11.78], [4.81, 3.16, 12.49], [8.67, 3.01, 12.59], [4.81, 5.47, 12.63], [8.66, 5.37, 12.72], [2.95, 2.42, 13.7], [6.67, 2.42, 13.7], [3.58, 0.13, 13.92], [6.04, 0.13, 13.92], [4.81, 5.58, 14.98], [8.68, 5.32, 15.06], [6.75, 4.0, 15.47], [2.87, 4.0, 15.47], [6.85, 8.63, 16.03], [10.48, 8.62, 16.04], [4.81, 7.44, 16.46], [8.66, 7.17, 16.46], [6.68, 3.11, 17.64], [2.94, 3.11, 17.65], [6.03, 0.82, 17.68], [3.58, 0.81, 17.68], [4.81, 6.43, 18.65], [8.66, 6.26, 18.65], [8.67, 3.86, 18.7], [4.81, 4.06, 18.73], [10.56, 7.1, 19.77], [6.77, 7.1, 19.79], [6.66, 0.02, 19.82], [2.97, 0.02, 19.84], [0.95, 0.8, 20.86], [8.66, 3.15, 20.94], [4.82, 3.2, 20.95], [4.82, 0.84, 21.04], [2.88, 6.31, 21.98], [6.74, 6.32, 22.0], [2.88, 3.96, 22.04], [6.75, 3.96, 22.06], [4.8, 7.09, 23.09], [8.67, 7.11, 23.09], [0.94, 0.02, 23.13], [4.83, 0.04, 23.24], [2.86, 0.82, 24.25], [2.88, 3.17, 24.26], [6.74, 3.18, 24.29], [6.76, 0.84, 24.35], [4.8, 6.3, 25.29], [8.68, 6.31, 25.3], [4.8, 3.94, 25.4], [8.67, 3.94, 25.41], [6.73, 7.12, 26.32], [10.59, 7.16, 26.36], [2.87, 0.03, 26.46], [6.75, 0.06, 26.61], [4.78, 3.13, 27.64], [8.69, 3.13, 27.65], [4.74, 0.77, 27.71], [1.03, 0.77, 27.73], [6.74, 6.23, 28.44], [2.89, 6.42, 28.55], [6.74, 3.92, 28.66], [2.89, 4.07, 28.68], [8.59, 7.0, 29.67], [4.89, 7.0, 29.67], [7.97, 9.28, 29.87], [5.51, 9.28, 29.88], [10.58, 12.42, 2.67], [6.74, 12.61, 2.69], [6.74, 15.01, 2.73], [10.59, 14.8, 2.77], [4.84, 11.76, 3.81], [8.64, 11.76, 3.82], [8.74, 18.84, 3.86], [12.43, 18.84, 3.88], [14.44, 18.06, 4.9], [6.74, 15.71, 4.97], [10.58, 15.65, 4.99], [10.57, 18.02, 5.08], [12.52, 12.55, 6.02], [8.66, 12.54, 6.04], [12.52, 14.9, 6.08], [8.65, 14.9, 6.1], [10.6, 11.77, 7.12], [6.73, 11.75, 7.13], [14.46, 18.84, 7.16], [10.57, 18.82, 7.28], [12.54, 18.03, 8.29], [12.52, 15.68, 8.3], [8.66, 15.68, 8.33], [8.64, 18.02, 8.39], [10.6, 12.55, 9.33], [6.72, 12.55, 9.33], [10.6, 14.92, 9.44], [6.73, 14.92, 9.45], [8.66, 11.74, 10.36], [4.81, 11.7, 10.4], [12.53, 18.82, 10.5], [8.65, 18.8, 10.65], [10.61, 15.73, 11.68], [6.71, 15.73, 11.69], [10.66, 18.09, 11.75], [14.37, 18.09, 11.77], [8.66, 12.63, 12.49], [12.5, 12.43, 12.59], [8.66, 14.94, 12.71], [12.5, 14.79, 12.72], [6.82, 11.86, 13.72], [10.5, 11.86, 13.72], [7.43, 9.57, 13.91], [9.89, 9.57, 13.93], [8.66, 14.88, 15.06], [12.49, 14.75, 15.06], [10.54, 13.46, 15.48], [6.78, 13.46, 15.48], [10.68, 18.05, 16.04], [14.32, 18.05, 16.04], [8.66, 16.83, 16.4], [12.5, 16.6, 16.46], [10.51, 12.54, 17.63], [6.8, 12.55, 17.63], [9.88, 10.25, 17.67], [7.43, 10.25, 17.69], [8.66, 15.87, 18.62], [12.5, 15.68, 18.65], [12.5, 13.29, 18.7], [8.66, 13.49, 18.73], [14.4, 16.53, 19.77], [10.61, 16.53, 19.78], [10.51, 9.45, 19.82], [6.82, 9.46, 19.84], [4.8, 10.23, 20.86], [12.51, 12.58, 20.94], [8.66, 12.64, 20.95], [8.68, 10.27, 21.04], [6.73, 15.74, 21.98], [10.59, 15.75, 22.0], [6.73, 13.39, 22.04], [10.59, 13.39, 22.06], [8.65, 16.52, 23.08], [12.52, 16.54, 23.09], [4.79, 9.45, 23.13], [8.68, 9.47, 23.24], [6.71, 10.25, 24.25], [6.73, 12.6, 24.26], [10.59, 12.61, 24.28], [10.61, 10.26, 24.35], [8.64, 15.73, 25.29], [12.52, 15.74, 25.3], [8.65, 13.37, 25.4], [12.52, 13.37, 25.41], [10.58, 16.55, 26.32], [14.44, 16.59, 26.36], [6.72, 9.46, 26.46], [10.6, 9.49, 26.61], [8.63, 12.56, 27.64], [12.54, 12.56, 27.65], [8.59, 10.2, 27.71], [4.88, 10.2, 27.73], [10.59, 15.66, 28.44], [6.74, 15.85, 28.55], [10.59, 13.34, 28.66], [6.74, 13.5, 28.68], [12.43, 16.43, 29.67], [8.74, 16.43, 29.67], [11.82, 18.71, 29.87], [9.36, 18.71, 29.88], [4.81, 4.14, 15.63]]}, "run_times": ["search for forms and paths on the learned potential PET-MAD (225 atoms): 5,325 s on 16 vCPUs (AMD EPYC).", "r²SCAN relaxations of forms, paths and saddles in the DFT code, 78 runs (225 atoms): 10 to 141 s each on one H100.", "search for forms and paths on the learned potential PET-MAD, 17 runs (217 to 225 atoms): 3 to 2,671 s each on 8 vCPUs (AMD EPYC, Intel Xeon).", "r²SCAN single point, with a search for lower electronic states, in the DFT code, 21 runs (216 to 225 atoms): 17 to 28 s each on one H100.", "HSE06 stresses of the perfect crystal, for its lattice, in the DFT code (2 atoms): 7 s on 16 vCPUs (AMD EPYC).", "HSE06 single point, with a search for lower electronic states, in the DFT code, 8 runs (217 to 225 atoms): 42 to 47 s each on one H100.", "r²SCAN electronic permittivity of the perfect crystal (2 atoms): 3 s on 16 vCPUs (AMD EPYC).", "DD-PBE0 stresses of the perfect crystal, for its lattice, in the DFT code (2 atoms): 12 s on 16 vCPUs (AMD EPYC).", "DD-PBE0 single point, with a search for lower electronic states, in the DFT code, 7 runs (224 to 225 atoms): 50 to 60 s each on one H100.", "PBEsol stresses of the perfect crystal, for its lattice, in the DFT code (2 atoms): 3 s on 16 vCPUs (AMD EPYC).", "PBEsol single point, with a search for lower electronic states, in the DFT code, 6 runs (225 atoms): 14 to 18 s each on one H100.", "r²SCAN single point, with a search for lower electronic states, in the DFT code, 3 runs (217 to 224 atoms): 251 to 413 s each on 16 vCPUs (AMD EPYC, Intel Xeon 6975P-C).", "PBEsol single point, with a search for lower electronic states, in the DFT code (224 atoms): 374 s on 16 vCPUs (AMD EPYC 9755).", "r²SCAN band edges of the perfect crystal (2 atoms): 3 s on 16 vCPUs (AMD EPYC).", "HSE06 band edges of the perfect crystal (2 atoms): 5 s on 16 vCPUs (AMD EPYC).", "DD-PBE0 band edges of the perfect crystal (2 atoms): 6 s on 16 vCPUs (AMD EPYC).", "PBEsol band edges of the perfect crystal (2 atoms): 3 s on 16 vCPUs (AMD EPYC).", "r²SCAN relaxations of forms, paths and saddles in the DFT code, 5 runs (217 atoms): 297 to 2,229 s each on 8 vCPUs (AMD EPYC).", "HSE06 single point, with a search for lower electronic states, in the DFT code, 2 runs (216 to 217 atoms): 39 to 42 s each on one H200.", "DD-PBE0 single point, with a search for lower electronic states, in the DFT code, 3 runs (216 to 217 atoms): 41 to 49 s each on one H200.", "PBEsol single point, with a search for lower electronic states, in the DFT code, 3 runs (216 to 217 atoms): 12 to 14 s each on one H200."]}